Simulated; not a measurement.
{"formula": "BaPbBr2F2", "space_group": "P4mm", "property": "refractive index and optical absorption", "method": {"name": "r²SCAN by independent particles, moved to HSE06's gap, without excitons, local fields, phonons or spin–orbit coupling", "program": "dft", "known_error": "In our tests on 54 crystals with direct gaps over 1.2 eV, it missed the refractive index measured below the gap by 3% on average, while Abbe numbers were about a quarter too high, and absorption near the edge was often only half the measured."}, "notes": ["If p, d or f levels of Pb form a band edge, spin–orbit coupling mixes them, which can shrink the spread between polarisations.", "The onsets share the error of HSE06's gap. In our tests on ten halides of Tl or Pb, HSE06 without spin–orbit coupling missed the measured gap by 0.3 eV on average, either way.", "In our tests on five halides of Tl or Pb, HSE06's gap with the coupling was 0.4 to 1.0 eV narrower than the measured one.", "The remaining notes are on the crystal's structure and ground state.", "Without spin–orbit coupling, the gap in r²SCAN of a halide of Tl or Pb is typically about 10% too narrow.", "With spin–orbit coupling a gap in r²SCAN is usually too narrow, so it needn't be nearer the real one than the gap without."], "caution": "Some of these results are doubtful; see the notes after them.", "values": {"refractive_index_at_long_wavelengths": 1.97, "electronic_permittivity": 3.9, "refractive_index_at_589_nm": 2.03, "refractive_index_at_589_nm_by_polarisation": {"across c": 2.05, "along c": 1.98}, "birefringence_at_long_wavelengths": 0.062, "birefringence_at_589_nm": 0.07, "abbe_number": 25, "onset_of_direct_absorption_at_1_per_μm_eV": 4.4, "onset_above_band_gap_eV": 0.09, "onset_of_direct_absorption_at_10_per_μm_eV": 5.16, "direct_absorption_at_589_nm_per_μm": 0, "efficiency_of_an_ideal_solar_cell_0.5_μm_thick_by_direct_absorption_percent": 0.0}, "structure": {"cell": {"a": 4.368, "c": 7.506}, "sites": [["Ba", "1a", 0, 0, 0], ["Pb", "1b", 0.5, 0.5, 0.383], ["Br", "1a", 0, 0, 0.5318], ["Br", "1b", 0.5, 0.5, 0.83], ["F", "2c", 0.5, 0, 0.1971]], "relaxed_in": "r²SCAN", "starting_structure": "a calculated one from the Open Quantum Materials Database"}, "ground_state": {"method": "r²SCAN", "program": "dft", "energy_above_hull_meV_per_atom": 15, "magnetic_order": "none"}, "notes_on_the_results": {"notes": ["Every transition is moved up by 0.59 eV, which makes the least direct gap 4.39 eV, as in HSE06. The band gap in HSE06 is 4.31 eV, and without phonons nothing is absorbed between the two.", "The transition across r²SCAN's least direct gap, at Z, is allowed: its Kane energy 2|p|²/m is 2.26 eV, as a mean over polarisations (0.00 across c and 6.8 along c).", "Some polarisation reaches 1 per μm at 4.39 eV, and at 4.62 eV all of them do, a spread of 0.23 eV. By axis, it is first reached at 4.62 eV across c and 4.39 eV along c.", "Up to 11 eV, the mean ε₂, smoothed by 0.1 eV, has peaks of 7.1 at 5.8 eV and 5.2 at 8.3 eV.", "Spin–orbit coupling, which is left out, narrows the least direct gap by 0.49 eV, and may move the onsets by as much."]}, "run_times": {"this_property": ["HSE06 single point with band energies (6 atoms, 75 k-points, bands at 6 k-points): 10 s on 16 vCPUs (Intel Xeon).", "r²SCAN single point with independent-particle optics (6 atoms, 128 k-points, 58 bands, k·p interpolation between the k-points): 26 s on 4 vCPUs (Intel Xeon).", "r²SCAN single point with independent-particle optics (6 atoms, 128 k-points, 1 k-point for the optics, 20 empty bands): 14 s on 4 vCPUs (Intel Xeon).", "Together these used 5.3 vCPU-minutes."]}}